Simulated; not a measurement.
{"formula": "CsEuI2Cl", "space_group": "P4/mbm", "property": "orbital make-up of the electronic states", "method": {"name": "r²SCAN+rVV10, with Löwdin's projections of the states", "program": "our DFT code", "known_error": "In our tests on 61 crystals, our DFT code and VASP agreed within 0.05 eV on a centre and 1 point on a share nine times in ten, but another choice of orbitals often changes a share by 10 to 60% of itself, and typically moves a centre by 0.1 eV, or by 0.3 for an early metal's d and 0.7 for a metal's p."}, "notes": ["Our DFT code projects the states on free atoms' orbitals, made orthogonal by Löwdin's method, and our own script averages over energy, so counts and shares are approximate.", "A shell's centre is the mean energy of the middle 80% of its filled states, over all its element's atoms, and its marks are the means around their 10% and 90% points. Its count includes its share of the bonds, so a formally empty shell has one too.", "Energies are from the valence-band top, and states are counted down to −12 eV, or −17 for Cs 5p, Eu 5d, I 5p and Cl 3p. A shell may have gaps between its marks, so its centre is a mean and needn't be a level. Weight in a distant band can pull a mark far out, and the centre too.", "The shares of the highest filled and the lowest empty state are means over any states that are degenerate with them. Those within 0.3 eV can differ, since a flatter band nearby can outweigh that state.", "The rest of the states lies in shells that aren't named, such as most elements' outer s, or in no orbital, as between the atoms. Most metals' empty p shells aren't projected on, so their neighbours' counts and shares take in part of that weight.", "The empty d shell of Cs isn't projected on, so the other atoms' shares take in part of that weight.", "The d shell of Eu is wide enough to take in part of the neighbours' states, so its weight in the filled states can be too high.", "These states are calculated without spin–orbit coupling, which would split Cs 5p, Eu 4f and I 5p.", "The remaining notes are on the crystal's structure and ground state.", "r²SCAN can make the volume of a compound of divalent Eu 5% too small.", "r²SCAN puts europium's filled 4f states too high, so the real gap may be much wider than r²SCAN's.", "With spin–orbit coupling a gap in r²SCAN+rVV10 is usually too narrow, so it needn't be nearer the real one than the gap without.", "r²SCAN+rVV10 can choose the wrong magnetic order, or give one to a crystal that really has none."], "caution": "The crystal's structure or ground state is in some doubt; see the notes after the results.", "structure": {"cell": {"a": 8.977, "c": 5.534}, "sites": [["Cs", "2c", 0, 0.5, 0.5], ["Eu", "2a", 0, 0, 0], ["I", "4g", 0.235, 0.735, 0], ["Cl", "2b", 0, 0, 0.5]], "relaxed_in": "r²SCAN+rVV10", "starting_structure": "a calculated one, made by putting other elements into a structure from the Materials Project or the Crystallography Open Database and relaxing it with the learned potential PET-OMat"}, "values": {"filled_shells": {"Cs 5p": {"electrons_per_atom": 6.0, "centre_eV": -10.47, "lower_mark_eV": -10.5, "upper_mark_eV": -10.4}, "Eu 5d": {"electrons_per_atom": 1.3, "centre_eV": null, "lower_mark_eV": null, "upper_mark_eV": -4.0}, "Eu 4f": {"electrons_per_atom": 7.0, "centre_eV": -0.13, "lower_mark_eV": -0.2, "upper_mark_eV": -0.1}, "I 5p": {"electrons_per_atom": 5.4, "centre_eV": -4.09, "lower_mark_eV": -4.9, "upper_mark_eV": -3.6}, "Cl 3p": {"electrons_per_atom": 5.5, "centre_eV": -4.92, "lower_mark_eV": -5.7, "upper_mark_eV": -4.0}}, "shares_within_0.3_eV_of_the_valence_band_top_percent": {"Eu 4f": 99}, "shares_within_0.3_eV_of_the_conduction_band_bottom_percent": {"Eu 5d": 82, "I 5p": 2, "the rest": 16}, "shares_of_the_highest_filled_state_percent": {"Eu 4f": 97, "Cl 3p": 2, "I 5p": 1}, "shares_of_the_lowest_empty_state_percent": {"Eu 5d": 86, "the rest": 14}}, "ground_state": {"method": "r²SCAN+rVV10", "program": "our DFT code", "energy_above_hull_meV_per_atom": 71, "magnetic_order": "antiferromagnetic", "kind_of_order_is_decided_in_this_method": false}, "notes_on_the_results": {"notes": ["Part of Eu 5d lies far down, among the s bands, which pull its lower mark down to −14.4 eV, and can pull its centre too, which comes out at −6.02 eV, so neither is given as a value.", "The highest energy at which Cs 5p holds most of the states is −10.40 eV, and the next band begins 4.20 eV above that.", "The remaining notes are on the crystal's structure and ground state.", "The magnetic order is undecided, since the lowest states are too close to rank with confidence.", "The gap depends on the order: in r²SCAN+rVV10 and on the same k-points, another state, with a net moment of 7.0 μB per formula unit, has a gap that is 0.24 eV narrower."]}, "run_times": {"this_property": ["Our DFT code, r²SCAN+rVV10 single point with density of states (10 atoms, 45 k-points, 490-point k-mesh for the density of states, spin-polarised): 55 s on 16 vCPUs (Intel Xeon)."]}}